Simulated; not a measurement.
{"material": "amorphous Zr₁O₁.₄₅N₀.₃₆ on monolayer WSe₂", "family": "amorphous insulators on monolayer channels", "design": {"channel": "WSe2", "host": "Zr", "guest": "Zr", "share": 0.5, "nitrogen": 0.2}, "what": "one periodic stack of amorphous Zr₁O₁.₄₅N₀.₃₆ and monolayer WSe₂, with two interfaces", "formula": "W12Zr42H8N16O64Se24", "method": "A stack is periodic, with one perfect trigonal prismatic sheet of 12 formula units between the two faces of a film of the insulator. The film was melted and quenched alone by the learned potential PET-MAD, with every mass set to 25 u, and four hydrogens on each face, which extra anions balance (two H₂O in an oxide). Restraints kept it within 21 Å, the anions apart, and each hydrogen on an anion near its face. That potential, with D3's dispersion, laid the sheet on the film and set the stack's height. Then r²SCAN+rVV10 relaxed its atoms for up to about eight steps at Γ, and r²SCAN at one other k-point lined up the sheet and the film's middle by the potentials at their atoms. The insulator's edges are medians over 6 cells of the glass alone, which PET-MAD quenched and r²SCAN relaxed. They are from PBE0 with 1/ε∞ of exact exchange, in one snapshot of PET-MAD's zero-point and 300 K vibrations. The sheet is cut from the 2H crystal, as r²SCAN+rVV10 relaxes that. Its edges are the free sheet's in HSE06, each moved as spin–orbit coupling moves r²SCAN's. The code is our DFT code, but for the crystal, the spin–orbit shifts and the glass's ε∞, which are VASP's.", "check_against_measurements": {"summary": "This method failed its check, against 20 barriers for holes by photoemission on MoS₂ and WS₂ of one or more layers. A change of insulator was 1.31 eV off (root mean square), where 0.5 was allowed and predicting no change gives 1.28. The values were 1.0 eV off, and the worst, one each of TiO₂ and ZnO, 2.5 eV. Three changes of channel on silica were 0.95 eV off, against 0.57. Six conduction edges by internal photoemission were from 0.4 eV too low to 1.4 eV too high. These figures are from before hydrogen was tethered to the anions in the melt. The channel's gap, which the barrier for electrons subtracts, is unchecked, as are the density, the permittivity and the bonds.", "properties": {}}, "caveats": ["The barriers rest on the dipoles of the film's faces, which the potential and the assumed amount of hydrogen set, and the standard errors leave that out. The potential feels no long-range field, and nothing keeps a film unpolarised. So a stack's barriers are for the film's middle, between faces whose own can differ by 2 eV. An insulator that is grown on a sheet may meet it quite differently, and its screening of the sheet's gap isn't included.", "A stack has a gap if r²SCAN gives it over 0.3 eV at its one k-point. The others are averaged in, and the mean is unsound if they are the majority.", "By our own rule, a cell is partly crystallised if its cations' strongest Bragg peak is over half a perfect crystal's. Glassy ones have 0.15 to 0.4 of it, and some lie between.", "The hybrid's gaps of these glasses can miss those of real films by about 2 eV either way. Silica's is 9.9 eV against a measured 8.9 (Afanas'ev and Stesmans, 2000).", "The quick quench leaves defects in some films, such as molecules of water, or silicon with under four anions."], "this_stack": {"electron_barrier_ev": 0.655, "hole_barrier_ev": 1.721, "r2scan_gap_at_one_k_point_ev": 1.831}, "mean_of_all_stacks": {"electron_barrier_ev": 0.966, "hole_barrier_ev": 1.41, "percent_with_a_gap": 100.0}, "partly_crystallised": false, "strongest_bragg_peak_of_the_cations": 0.25, "closest_pair_across_without_hydrogen": {"atoms": "Se–N", "angstrom": 2.75}, "hydrogens_on_no_anion": 0, "oxygens_with_two_or_more_hydrogens": 0, "quench_ps": 14.1, "structure_from_learned_potential": {"lattice_angstrom": [[11.424, 0.0, 0.0], [-5.712, 9.894, 0.0], [0.0, 0.0, 22.209]], "sites_fractional": [["W", 0.2269, 0.6858, 0.0748], ["Se", 0.8902, 0.3507, 0.0005], ["Se", 0.8953, 0.3518, 0.1499], ["W", 0.3941, 0.0186, 0.0755], ["Se", 0.0582, 0.6825, 0.9999], ["Se", 0.0598, 0.6846, 0.1502], ["W", 0.226, 0.186, 0.0746], ["Se", 0.8921, 0.8508, 0.9991], ["Se", 0.8936, 0.8512, 0.1486], ["W", 0.3927, 0.518, 0.0744], ["Se", 0.0599, 0.1849, 0.9987], ["Se", 0.0592, 0.1865, 0.1489], ["W", 0.5605, 0.8517, 0.0754], ["Se", 0.2267, 0.5199, 0.9991], ["Se", 0.2257, 0.5183, 0.149], ["W", 0.5589, 0.3515, 0.0757], ["Se", 0.2269, 0.0181, 0.0009], ["Se", 0.2256, 0.018, 0.1489], ["W", 0.7257, 0.6845, 0.0745], ["Se", 0.3933, 0.3513, 0.0], ["Se", 0.3917, 0.3517, 0.1499], ["W", 0.8949, 0.0186, 0.0743], ["Se", 0.5595, 0.6856, 0.9997], ["Se", 0.5585, 0.6835, 0.1494], ["W", 0.7272, 0.1866, 0.0763], ["Se", 0.3956, 0.853, 0.0009], ["Se", 0.3937, 0.8521, 0.1503], ["W", 0.8922, 0.5171, 0.0758], ["Se", 0.5603, 0.1853, 0.0007], ["Se", 0.5603, 0.1855, 0.1504], ["W", 0.0587, 0.85, 0.0743], ["Se", 0.7256, 0.5173, 0.0006], ["Se", 0.7257, 0.5184, 0.1504], ["W", 0.0599, 0.3521, 0.0734], ["Se", 0.728, 0.0204, 0.002], ["Se", 0.729, 0.0188, 0.1493], ["O", 0.9357, 0.7665, 0.7094], ["O", 0.9316, 0.5883, 0.6383], ["Zr", 0.3202, 0.1457, 0.3411], ["N", 0.784, 0.3546, 0.257], ["O", 0.1824, 0.1781, 0.288], ["O", 0.4734, 0.2326, 0.4072], ["N", 0.032, 0.6392, 0.8034], ["Zr", 0.8458, 0.9394, 0.577], ["O", 0.3501, 0.4055, 0.7611], ["Zr", 0.1657, 0.3428, 0.7163], ["O", 0.6913, 0.6727, 0.8458], ["O", 0.6265, 0.6152, 0.728], ["Zr", 0.5402, 0.9463, 0.5715], ["O", 0.7386, 0.6382, 0.4161], ["O", 0.159, 0.7259, 0.5741], ["Zr", 0.0679, 0.3244, 0.5669], ["Zr", 0.6374, 0.3061, 0.5775], ["O", 0.3864, 0.6392, 0.4387], ["N", 0.6796, 0.8443, 0.3976], ["O", 0.4872, 0.2127, 0.7394], ["O", 0.7409, 0.2111, 0.8416], ["O", 0.4154, 0.7303, 0.3053], ["O", 0.2518, 0.7724, 0.8748], ["Zr", 0.4221, 0.4404, 0.6024], ["Zr", 0.2728, 0.6512, 0.6272], ["O", 0.0242, 0.3838, 0.8802], ["O", 0.9271, 0.7311, 0.3127], ["Zr", 0.7832, 0.0421, 0.4323], ["O", 0.6178, 0.0396, 0.2664], ["N", 0.7744, 0.4034, 0.3786], ["O", 0.4142, 0.7479, 0.5552], ["O", 0.2953, 0.0713, 0.8581], ["Zr", 0.2278, 0.1272, 0.6008], ["O", 0.2723, 0.282, 0.66], ["Zr", 0.6401, 0.407, 0.4372], ["O", 0.7473, 0.4524, 0.848], ["O", 0.9299, 0.1469, 0.6022], ["N", 0.776, 0.4965, 0.5201], ["Zr", 0.1484, 0.5651, 0.8503], ["O", 0.1891, 0.4236, 0.2971], ["O", 0.1845, 0.5365, 0.5391], ["O", 0.2812, 0.9868, 0.6309], ["O", 0.4025, 0.9371, 0.5033], ["O", 0.9066, 0.2317, 0.3871], ["O", 0.3803, 0.9101, 0.7783], ["Zr", 0.5864, 0.8936, 0.3211], ["Zr", 0.1218, 0.8015, 0.3671], ["O", 0.472, 0.5409, 0.5281], ["Zr", 0.0092, 0.9937, 0.7431], ["N", 0.151, 0.4319, 0.4143], ["O", 0.0329, 0.6234, 0.4726], ["O", 0.0392, 0.9952, 0.6421], ["Zr", 0.9706, 0.5228, 0.5572], ["O", 0.9879, 0.8328, 0.4237], ["O", 0.7229, 0.7564, 0.6296], ["N", 0.8679, 0.3254, 0.7405], ["Zr", 0.0881, 0.8158, 0.6412], ["N", 0.2463, 0.9998, 0.4083], ["Zr", 0.0962, 0.0461, 0.4456], ["O", 0.9405, 0.3527, 0.5075], ["O", 0.6397, 0.0558, 0.3833], ["Zr", 0.836, 0.8205, 0.3589], ["Zr", 0.271, 0.7191, 0.4892], ["O", 0.4831, 0.3804, 0.8425], ["Zr", 0.963, 0.4263, 0.4198], ["O", 0.7857, 0.5016, 0.7354], ["N", 0.106, 0.4413, 0.6476], ["N", 0.2301, 0.3075, 0.5446], ["O", 0.9675, 0.1746, 0.721], ["O", 0.8989, 0.0652, 0.8423], ["Zr", 0.4255, 0.0181, 0.7008], ["O", 0.1429, 0.1848, 0.7808], ["Zr", 0.6026, 0.7869, 0.6881], ["Zr", 0.3904, 0.0992, 0.4796], ["O", 0.48, 0.2007, 0.2906], ["N", 0.2113, 0.0031, 0.7439], ["O", 0.1981, 0.0395, 0.5195], ["N", 0.9789, 0.8621, 0.8199], ["O", 0.355, 0.6083, 0.848], ["N", 0.0556, 0.5789, 0.3433], ["O", 0.2646, 0.7653, 0.4013], ["Zr", 0.6537, 0.2095, 0.3111], ["O", 0.8137, 0.3238, 0.6124], ["N", 0.62, 0.9217, 0.8776], ["O", 0.7891, 0.9026, 0.7398], ["O", 0.1742, 0.7118, 0.6888], ["O", 0.9415, 0.0353, 0.4972], ["Zr", 0.7524, 0.877, 0.8303], ["Zr", 0.9964, 0.5278, 0.7192], ["O", 0.7013, 0.9629, 0.6327], ["Zr", 0.8737, 0.5232, 0.3031], ["Zr", 0.761, 0.6148, 0.6644], ["O", 0.2151, 0.9366, 0.2967], ["O", 0.6971, 0.9895, 0.5165], ["O", 0.6021, 0.4462, 0.6253], ["Zr", 0.3032, 0.4164, 0.4619], ["O", 0.4154, 0.591, 0.6535], ["O", 0.9519, 0.7936, 0.5716], ["O", 0.5521, 0.1093, 0.6136], ["Zr", 0.4383, 0.8186, 0.8389], ["Zr", 0.0934, 0.2659, 0.3511], ["O", 0.7431, 0.7704, 0.5134], ["N", 0.7403, 0.8507, 0.2772], ["O", 0.6049, 0.2341, 0.494], ["Zr", 0.3275, 0.2058, 0.7863], ["Zr", 0.5828, 0.6726, 0.4551], ["O", 0.1325, 0.4708, 0.77], ["Zr", 0.2477, 0.5898, 0.3486], ["Zr", 0.8714, 0.6977, 0.4935], ["Zr", 0.4975, 0.5621, 0.8037], ["N", 0.2217, 0.2343, 0.4074], ["Zr", 0.6903, 0.2927, 0.775], ["Zr", 0.1692, 0.8692, 0.8147], ["O", 0.9494, 0.0256, 0.3744], ["O", 0.4502, 0.8485, 0.6615], ["O", 0.5436, 0.7647, 0.778], ["Zr", 0.8539, 0.6552, 0.803], ["Zr", 0.9219, 0.242, 0.8176], ["O", 0.425, 0.242, 0.5636], ["O", 0.6362, 0.1064, 0.7225], ["O", 0.4934, 0.4726, 0.4235], ["Zr", 0.8104, 0.1776, 0.6702], ["H", 0.6921, 0.7699, 0.2487], ["H", 0.1899, 0.9265, 0.2547], ["H", 0.8053, 0.9275, 0.2497], ["H", 0.2106, 0.2255, 0.25], ["H", 0.3036, 0.0882, 0.9011], ["H", 0.7798, 0.4278, 0.8831], ["H", 0.6621, 0.0227, 0.886], ["H", 0.5637, 0.3956, 0.8642]]}, "structure_after_r2scan": {"lattice_angstrom": [[11.424, 0.0, 0.0], [-5.712, 9.894, 0.0], [0.0, 0.0, 22.209]], "sites_fractional": [["W", 0.2436, 0.7155, 0.0752], ["Se", 0.9063, 0.3816, 0.0009], ["Se", 0.9122, 0.3806, 0.1518], ["W", 0.4117, 0.0483, 0.076], ["Se", 0.074, 0.7122, 0.0007], ["Se", 0.0779, 0.715, 0.1516], ["W", 0.2433, 0.216, 0.0756], ["Se", 0.9086, 0.88, 0.9997], ["Se", 0.9112, 0.8819, 0.1506], ["W", 0.4091, 0.5471, 0.0749], ["Se", 0.0771, 0.215, 0.9992], ["Se", 0.0761, 0.2168, 0.1499], ["W", 0.577, 0.8819, 0.076], ["Se", 0.2425, 0.549, 0.9992], ["Se", 0.2423, 0.5477, 0.1498], ["W", 0.5758, 0.3803, 0.0771], ["Se", 0.2434, 0.0478, 0.0019], ["Se", 0.2433, 0.0479, 0.1502], ["W", 0.743, 0.7149, 0.0761], ["Se", 0.4109, 0.3808, 0.0004], ["Se", 0.4086, 0.3816, 0.1514], ["W", 0.9117, 0.0482, 0.075], ["Se", 0.5771, 0.7152, 0.0004], ["Se", 0.5736, 0.7127, 0.1502], ["W", 0.744, 0.2163, 0.0769], ["Se", 0.4119, 0.8826, 0.0006], ["Se", 0.4099, 0.881, 0.1513], ["W", 0.9094, 0.5466, 0.0774], ["Se", 0.5775, 0.2157, 0.0009], ["Se", 0.577, 0.2138, 0.1519], ["W", 0.0749, 0.8796, 0.0755], ["Se", 0.7428, 0.5473, 0.002], ["Se", 0.7429, 0.5482, 0.1525], ["W", 0.0757, 0.3819, 0.074], ["Se", 0.7449, 0.0503, 0.0017], ["Se", 0.746, 0.0488, 0.1507], ["O", 0.9383, 0.7597, 0.7088], ["O", 0.9271, 0.5712, 0.6433], ["Zr", 0.3123, 0.1407, 0.3385], ["N", 0.7776, 0.3506, 0.2583], ["O", 0.1646, 0.1638, 0.2888], ["O", 0.4654, 0.2232, 0.4054], ["N", 0.0346, 0.6291, 0.8041], ["Zr", 0.8283, 0.9408, 0.5754], ["O", 0.3461, 0.3944, 0.761], ["Zr", 0.1599, 0.3283, 0.7169], ["O", 0.6908, 0.6635, 0.8431], ["O", 0.6193, 0.6077, 0.7244], ["Zr", 0.5289, 0.9387, 0.5717], ["O", 0.7311, 0.63, 0.4143], ["O", 0.1566, 0.7027, 0.5745], ["Zr", 0.0666, 0.3214, 0.5672], ["Zr", 0.6274, 0.2962, 0.5776], ["O", 0.385, 0.6363, 0.4385], ["N", 0.6735, 0.8384, 0.3985], ["O", 0.4842, 0.2062, 0.7378], ["O", 0.7382, 0.2029, 0.8428], ["O", 0.4097, 0.7211, 0.3044], ["O", 0.2525, 0.7627, 0.8753], ["Zr", 0.4194, 0.428, 0.6019], ["Zr", 0.2732, 0.642, 0.6269], ["O", 0.0201, 0.375, 0.8823], ["O", 0.9255, 0.7313, 0.3128], ["Zr", 0.7766, 0.0368, 0.4323], ["O", 0.6096, 0.0326, 0.267], ["N", 0.7651, 0.3951, 0.379], ["O", 0.4131, 0.7417, 0.5545], ["O", 0.2943, 0.0618, 0.8565], ["Zr", 0.2185, 0.1149, 0.5995], ["O", 0.2649, 0.2729, 0.658], ["Zr", 0.6295, 0.3969, 0.4369], ["O", 0.7513, 0.4444, 0.8523], ["O", 0.9232, 0.1427, 0.6033], ["N", 0.7678, 0.4843, 0.5177], ["Zr", 0.1492, 0.5539, 0.8517], ["O", 0.1693, 0.4136, 0.2939], ["O", 0.2007, 0.5202, 0.5342], ["O", 0.2763, 0.9738, 0.6277], ["O", 0.3948, 0.9261, 0.5011], ["O", 0.8996, 0.2271, 0.389], ["O", 0.3803, 0.9029, 0.7785], ["Zr", 0.5776, 0.8862, 0.3217], ["Zr", 0.1162, 0.7983, 0.3663], ["O", 0.4668, 0.5303, 0.5282], ["Zr", 0.0068, 0.9793, 0.7411], ["N", 0.1458, 0.4319, 0.412], ["O", 0.0273, 0.6158, 0.4728], ["O", 0.0343, 0.9793, 0.6389], ["Zr", 0.9525, 0.5164, 0.5578], ["O", 0.983, 0.8305, 0.4244], ["O", 0.7309, 0.7592, 0.6297], ["N", 0.861, 0.3184, 0.7411], ["Zr", 0.0889, 0.8017, 0.6415], ["N", 0.2383, 0.9956, 0.4062], ["Zr", 0.0914, 0.0464, 0.4466], ["O", 0.9412, 0.3534, 0.5092], ["O", 0.6328, 0.05, 0.3836], ["Zr", 0.8313, 0.8175, 0.3591], ["Zr", 0.2667, 0.7052, 0.4876], ["O", 0.4863, 0.3715, 0.8396], ["Zr", 0.9563, 0.4233, 0.4203], ["O", 0.779, 0.4972, 0.7389], ["N", 0.1061, 0.4347, 0.6486], ["N", 0.2192, 0.2883, 0.5423], ["O", 0.9604, 0.1676, 0.7223], ["O", 0.8993, 0.0572, 0.8407], ["Zr", 0.4187, 0.0103, 0.7005], ["O", 0.1409, 0.1699, 0.7772], ["Zr", 0.5987, 0.7776, 0.687], ["Zr", 0.382, 0.0873, 0.4774], ["O", 0.472, 0.1958, 0.2882], ["N", 0.2144, 0.9928, 0.7412], ["O", 0.193, 0.0281, 0.5181], ["N", 0.9812, 0.8527, 0.8186], ["O", 0.3538, 0.5978, 0.8455], ["N", 0.0438, 0.5726, 0.3429], ["O", 0.2556, 0.756, 0.4002], ["Zr", 0.6445, 0.2027, 0.3108], ["O", 0.8043, 0.3153, 0.612], ["N", 0.6198, 0.9132, 0.8767], ["O", 0.7882, 0.8929, 0.7391], ["O", 0.1745, 0.7028, 0.6903], ["O", 0.9353, 0.0344, 0.4973], ["Zr", 0.7526, 0.8696, 0.8292], ["Zr", 0.9971, 0.5177, 0.7203], ["O", 0.6911, 0.9575, 0.6333], ["Zr", 0.8601, 0.518, 0.3051], ["Zr", 0.7613, 0.6115, 0.6655], ["O", 0.212, 0.9307, 0.2953], ["O", 0.6903, 0.9807, 0.518], ["O", 0.6041, 0.4451, 0.6238], ["Zr", 0.2943, 0.4131, 0.4635], ["O", 0.4189, 0.5861, 0.6518], ["O", 0.9502, 0.7497, 0.5718], ["O", 0.5448, 0.1021, 0.6149], ["Zr", 0.4374, 0.8107, 0.8383], ["Zr", 0.0833, 0.2598, 0.3504], ["O", 0.7429, 0.765, 0.513], ["N", 0.7402, 0.8557, 0.2783], ["O", 0.5935, 0.2238, 0.4938], ["Zr", 0.3275, 0.198, 0.7858], ["Zr", 0.5767, 0.6649, 0.4552], ["O", 0.1224, 0.4495, 0.7729], ["Zr", 0.2353, 0.5813, 0.3444], ["Zr", 0.8659, 0.6908, 0.4915], ["Zr", 0.496, 0.553, 0.8018], ["N", 0.2143, 0.231, 0.4062], ["Zr", 0.6851, 0.2844, 0.7768], ["Zr", 0.1721, 0.8597, 0.8131], ["O", 0.9419, 0.0218, 0.376], ["O", 0.4432, 0.8397, 0.6606], ["O", 0.5431, 0.7574, 0.7772], ["Zr", 0.8557, 0.6429, 0.8067], ["Zr", 0.9185, 0.2345, 0.8184], ["O", 0.4194, 0.236, 0.5667], ["O", 0.6311, 0.1, 0.7234], ["O", 0.4842, 0.4652, 0.4237], ["Zr", 0.8034, 0.1718, 0.6708], ["H", 0.6982, 0.7776, 0.2484], ["H", 0.1813, 0.9179, 0.254], ["H", 0.8045, 0.937, 0.2528], ["H", 0.1725, 0.1899, 0.2469], ["H", 0.2994, 0.0764, 0.8997], ["H", 0.786, 0.4141, 0.8848], ["H", 0.6628, 0.0102, 0.892], ["H", 0.5643, 0.3874, 0.8637]]}, "definitions": "The barrier for holes is the channel's valence edge less the insulator's, and that for electrons is the insulator's conduction edge less the channel's. By our own rule, the glass's valence edge passes over one filled level for every 20 anions, which in oxides usually puts it 0.2 to 0.7 eV under the highest, and with nitrogen can put it further. Its conduction edge passes over up to as many empty levels that are spread over fewer than ten atoms.", "run_times": ["r²SCAN and HSE06 on the channel in our DFT code, 2 runs (3 to 12 atoms): 24 to 45 s each on 16 vCPUs (AMD EPYC, Intel Xeon).", "melt, quench and vibrations of the glass with PET-MAD, 6 runs (101 atoms): 2,112 to 2,162 s each on 4 vCPUs (AMD EPYC).", "r²SCAN relaxation of the glass in our DFT code, 6 runs (101 atoms): 88 to 740 s each on 16 vCPUs (AMD EPYC).", "levels of the glass in our DFT code, once with HSE06 and twice with dielectric-dependent PBE0, 6 runs (101 atoms): 194 to 850 s each on 16 vCPUs (AMD EPYC, Intel Xeon).", "melt and quench of the film with PET-MAD, 16 runs (130 atoms): 825 to 1,561 s each on 4 vCPUs (Intel Xeon).", "relaxation of the sheet on the film with PET-MAD and D3, 16 runs (166 atoms): 211 to 730 s each on 4 vCPUs (AMD EPYC, Intel Xeon).", "r²SCAN+rVV10 relaxation of the stack in our DFT code, 16 runs (166 atoms): 84 to 163 s each on 16 vCPUs (AMD EPYC)."]}